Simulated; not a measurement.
{"formula": "Mg2PSe", "space_group": "Cmmm", "property": "band gap under pressure", "method": {"name": "r²SCAN, from cells of slightly less and more volume with the shape and atoms relaxed, at 0 K", "program": "dft", "known_error": "In our tests of r²SCAN on nine mostly stiff crystals without moments, the gap's dE/d ln V was on average 1.0 eV from the measured one and its dE/dP 7 meV per GPa, though a soft crystal's error per GPa can be many times that."}, "notes": ["The remaining notes are on the crystal's structure and ground state.", "The gap in r²SCAN is typically 20 to 30% too narrow, by our tests."], "values": {"gap_slope_with_pressure_meV_per_GPa": 33.1, "gap_slope_with_log_volume_eV": -1.95, "least_direct_gap_slope_with_log_volume_eV": -1.82, "hydrostatic_bulk_modulus_GPa": 58.8}, "structure": {"cell": {"a": 7.556, "b": 10.117, "c": 4.446}, "sites": [["Mg", "4e", 0.25, 0.25, 0], ["Mg", "4h", 0.2145, 0, 0.5], ["P", "4g", 0.3553, 0, 0], ["Se", "4j", 0, 0.2025, 0.5]], "relaxed_in": "r²SCAN", "starting_structure": "a calculated one from the Alexandria database"}, "ground_state": {"method": "r²SCAN", "program": "dft", "energy_above_hull_meV_per_atom": 108, "band_gap_eV": 1.65, "magnetic_order": "none"}, "notes_on_the_results": {"notes": ["With 2% less and more volume (steps of 0.02 in ln V), and the shape and atoms relaxed, the pressure changes by +1.23 and −1.13 GPa, which is a bulk modulus of 58.8 GPa. Each 1% of volume changes a by 0.33%, b by 0.38% and c by 0.29%.", "The r²SCAN gap changes by +37 meV when squeezed and by −41 meV when stretched, so dE/d ln V is −1.95 eV and dE/dP is 33.1 meV per GPa.", "The least direct gap changes by +35 meV when squeezed and by −38 meV when stretched, so its dE/d ln V is −1.82 eV and its dE/dP is 31.0 meV per GPa."]}, "run_times": {"this_property": ["r²SCAN relaxation in a fixed cell, 6 runs (8 atoms, 224 k-points): from 7 s (3 steps) to 12 s (5 steps) on 16 vCPUs (Intel Xeon), summing to 61 s.", "r²SCAN single point with band energies, 3 runs (8 atoms, 54 k-points, bands at 52 k-points): 11 to 13 s each on 4 vCPUs (Intel Xeon), summing to 37 s.", "Together these used 19 vCPU-minutes."]}}